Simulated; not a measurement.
{"material": "amorphous SiO₂ on InGaAs₂", "family": "amorphous oxides melted in DFT on cubic channels", "design": {"channel": "InGaAs2", "host": "Si", "guest": null, "share": 0.4, "nitrogen": 0}, "what": "one periodic stack of amorphous SiO₂ and InGaAs₂(001), with two interfaces", "formula": "Ga24In24As40O118Si53", "method": "A stack is periodic, with two abrupt interfaces on InGaAs₂(001), and has no native oxide, interlayer, hydrogen or fixed charge. Both of the channel's faces end in Ga and In. The insulator has just enough extra anions to take the electrons of the faces' cut bonds. The channel is an unstrained, ordered cell of eight atoms, and not a random alloy. The insulator was first melted and quenched between the faces by the learned potential PET-MAD. It was melted again by Langevin dynamics in r²SCAN (420 eV, Γ point, steps of 3 fs, every mass set to 25 u), for 3.6 ps at 4500 K, and cooled over 8.1 ps. The channel was held as the potential had left it, and its outer three planes were freed below 1100 K. Then r²SCAN relaxed it for up to about eight steps at one k-point, with the channel's inner planes held, and lined up the two sides by the potentials at their atoms. The insulator's edges are medians over 6 cells of the glass alone, which PET-MAD quenched and r²SCAN relaxed. They are from PBE0 with 1/ε∞ of exact exchange, in one snapshot of PET-MAD's zero-point and 300 K vibrations. The channel's edges are HSE06's at r²SCAN's lattice, with the valence edge raised as spin–orbit coupling raises r²SCAN's. The code is our DFT code, but for the channel's lattice and spin–orbit shift and the glass's ε∞, which are VASP's.", "check_against_measurements": {"summary": "This method failed its check, on eight pairs whose measured values were already known, all by internal photoemission in one group. The insulator's conduction edge over the channel's valence edge was 0.46 eV off about its mean miss (root mean square), where 0.35 was asked. The same stacks gave about 0.6 without the DFT melt, and one value for every pair would give 0.22. The edge lay 0.4 eV too low on silicon, on average, with ZrO₂'s 0.9 eV too low, and 0.4 eV too high on Ge and GaAs. Barriers for holes weren't scored. The channel's gap, which the barrier for electrons subtracts, is unchecked, as are the density, the permittivity and the bonds.", "properties": {}}, "caveats": ["The channel's faces keep much of the shape that the potential gave them. In trials, about three quarters of silicon's bonds to the insulator outlasted the DFT melt, and a third of Ge's and GaAs's. A silica-rich glass may melt only in part, as half or more of a silica layer's bonds outlasted it too.", "A stack has a gap if r²SCAN gives it over 0.3 eV at its one k-point. The others are averaged in, and the mean is unsound if they are the majority.", "By our own rule, a cell is partly crystallised if its cations' strongest Bragg peak is over half a perfect crystal's. Glassy ones have 0.15 to 0.4 of it, and some lie between.", "The hybrid's gaps of these glasses can miss those of real films by about 2 eV either way. Silica's is 9.9 eV against a measured 8.9 (Afanas'ev and Stesmans, 2000)."], "this_stack": {"electron_barrier_ev": 4.797, "hole_barrier_ev": 4.512, "r2scan_gap_at_one_k_point_ev": 1.345}, "mean_of_all_stacks": {"electron_barrier_ev": 4.566, "hole_barrier_ev": 4.743, "percent_with_a_gap": 75.0}, "partly_crystallised": false, "strongest_bragg_peak_of_the_cations": 0.183, "mean_atom_of_the_channel_faces": {"bonds_to_insulator_anions": 1.875, "bonds_to_insulator_cations": 0.125, "bonds_along_the_face": 0.125, "share_with_under_four_bonds": 0.125}, "largest_force_left_ev_angstrom": 0.135, "without_the_dft_melt": {"electron_barrier_ev": 4.926, "hole_barrier_ev": 4.383}, "share_of_face_bonds_that_outlasted_the_dft_melt": 0.74, "share_of_insulator_bonds_that_outlasted_it": 0.75, "oxygen_oxygen_bonds": 0, "structure_from_learned_potential": {"lattice_angstrom": [[11.782, 0.0, 0.0], [0.0, 11.782, 0.0], [0.0, 0.0, 34.233]], "sites_fractional": [["Ga", 0.0003, 0.0149, 0.4205], ["In", 0.2437, 0.2348, 0.4345], ["Ga", 0.0188, 0.5041, 0.4262], ["In", 0.2304, 0.735, 0.4237], ["Ga", 0.4655, 0.916, 0.4587], ["In", 0.7097, 0.2214, 0.4348], ["Ga", 0.5092, 0.515, 0.4279], ["In", 0.7211, 0.7119, 0.4341], ["As", 0.122, 0.3679, 0.3872], ["As", 0.3913, 0.1217, 0.3912], ["As", 0.1103, 0.8765, 0.3828], ["As", 0.3835, 0.6264, 0.3843], ["As", 0.6104, 0.3695, 0.3882], ["As", 0.8672, 0.1341, 0.387], ["As", 0.5963, 0.8666, 0.3975], ["As", 0.8859, 0.6291, 0.3895], ["Ga", 0.9984, 0.2534, 0.3441], ["In", 0.258, 0.0096, 0.345], ["Ga", 0.9947, 0.7487, 0.3429], ["In", 0.2488, 0.4964, 0.3436], ["Ga", 0.4897, 0.2447, 0.3452], ["In", 0.7348, 0.9918, 0.3475], ["Ga", 0.498, 0.7544, 0.3449], ["In", 0.7517, 0.4973, 0.3462], ["As", 0.1151, 0.125, 0.3011], ["As", 0.385, 0.375, 0.3011], ["As", 0.1151, 0.625, 0.3011], ["As", 0.385, 0.875, 0.3011], ["As", 0.6151, 0.125, 0.3011], ["As", 0.885, 0.375, 0.3011], ["As", 0.6151, 0.625, 0.3011], ["As", 0.885, 0.875, 0.3011], ["Ga", 0.0, 0.0, 0.2581], ["In", 0.25, 0.25, 0.2581], ["Ga", 0.0, 0.5, 0.2581], ["In", 0.25, 0.75, 0.2581], ["Ga", 0.5, 0.0, 0.2581], ["In", 0.75, 0.25, 0.2581], ["Ga", 0.5, 0.5, 0.2581], ["In", 0.75, 0.75, 0.2581], ["As", 0.1151, 0.375, 0.2151], ["As", 0.385, 0.125, 0.2151], ["As", 0.1151, 0.875, 0.2151], ["As", 0.385, 0.625, 0.2151], ["As", 0.6151, 0.375, 0.2151], ["As", 0.885, 0.125, 0.2151], ["As", 0.6151, 0.875, 0.2151], ["As", 0.885, 0.625, 0.2151], ["Ga", 0.0, 0.25, 0.1721], ["In", 0.25, 0.0, 0.1721], ["Ga", 0.0, 0.75, 0.1721], ["In", 0.25, 0.5, 0.1721], ["Ga", 0.5, 0.25, 0.1721], ["In", 0.75, 0.0, 0.1721], ["Ga", 0.5, 0.75, 0.1721], ["In", 0.75, 0.5, 0.1721], ["As", 0.1151, 0.125, 0.1291], ["As", 0.385, 0.375, 0.1291], ["As", 0.1151, 0.625, 0.1291], ["As", 0.385, 0.875, 0.1291], ["As", 0.6151, 0.125, 0.1291], ["As", 0.885, 0.375, 0.1291], ["As", 0.6151, 0.625, 0.1291], ["As", 0.885, 0.875, 0.1291], ["Ga", 0.0021, 0.0028, 0.0912], ["In", 0.2482, 0.2518, 0.0868], ["Ga", 0.9945, 0.5029, 0.0873], ["In", 0.262, 0.7393, 0.0856], ["Ga", 0.5027, 0.0035, 0.0874], ["In", 0.7439, 0.2569, 0.0862], ["Ga", 0.5057, 0.4934, 0.0866], ["In", 0.7479, 0.7517, 0.0875], ["As", 0.1299, 0.3994, 0.0449], ["As", 0.3851, 0.1299, 0.0443], ["As", 0.1273, 0.889, 0.0527], ["As", 0.4145, 0.6272, 0.0424], ["As", 0.6204, 0.3832, 0.0395], ["As", 0.8946, 0.1288, 0.0492], ["As", 0.6435, 0.903, 0.0466], ["As", 0.8721, 0.6217, 0.0433], ["Ga", 0.0177, 0.2555, 0.0161], ["In", 0.2972, 0.9537, 0.0101], ["Ga", 0.0196, 0.748, 0.019], ["In", 0.2492, 0.5479, 0.9998], ["Ga", 0.4929, 0.2596, 0.0012], ["In", 0.8059, 0.0044, 0.9959], ["Ga", 0.5245, 0.7831, 0.0075], ["In", 0.7066, 0.5478, 0.9918], ["O", 0.054, 0.84, 0.9144], ["Si", 0.3824, 0.3732, 0.4928], ["O", 0.6436, 0.7297, 0.9696], ["Si", 0.6464, 0.793, 0.5169], ["O", 0.7863, 0.5211, 0.588], ["O", 0.7014, 0.3482, 0.7178], ["Si", 0.9248, 0.338, 0.8005], ["O", 0.9438, 0.8622, 0.9843], ["O", 0.9844, 0.5915, 0.5137], ["O", 0.966, 0.8459, 0.7361], ["Si", 0.7037, 0.4791, 0.5534], ["Si", 0.9256, 0.4645, 0.5085], ["O", 0.8315, 0.5017, 0.9412], ["O", 0.6355, 0.8132, 0.8206], ["O", 0.7308, 0.5057, 0.8735], ["O", 0.5646, 0.9611, 0.7388], ["O", 0.84, 0.7815, 0.6809], ["Si", 0.289, 0.4094, 0.7407], ["O", 0.3982, 0.6583, 0.5643], ["O", 0.4233, 0.1373, 0.782], ["Si", 0.4249, 0.4107, 0.8557], ["Si", 0.6557, 0.7298, 0.7822], ["O", 0.1408, 0.1015, 0.6442], ["Si", 0.6333, 0.5509, 0.8438], ["Si", 0.0314, 0.1319, 0.6704], ["O", 0.6524, 0.112, 0.9032], ["O", 0.4816, 0.4898, 0.6022], ["Si", 0.3917, 0.9462, 0.8858], ["O", 0.1095, 0.2335, 0.5805], ["O", 0.0399, 0.2625, 0.8899], ["Si", 0.1551, 0.8589, 0.6171], ["O", 0.9146, 0.6376, 0.6337], ["O", 0.6609, 0.9495, 0.9569], ["O", 0.31, 0.8613, 0.4625], ["Si", 0.8356, 0.8336, 0.7237], ["Si", 0.2466, 0.5625, 0.8871], ["O", 0.6919, 0.6842, 0.6261], ["O", 0.9138, 0.1031, 0.6483], ["O", 0.8194, 0.1283, 0.9543], ["O", 0.6249, 0.4702, 0.9447], ["Si", 0.0564, 0.9486, 0.7376], ["O", 0.1727, 0.0027, 0.5056], ["Si", 0.6685, 0.0348, 0.7216], ["O", 0.3906, 0.3602, 0.9777], ["O", 0.978, 0.2199, 0.8163], ["Si", 0.6892, 0.8228, 0.9372], ["O", 0.2181, 0.3221, 0.7143], ["O", 0.1172, 0.7861, 0.4913], ["O", 0.9968, 0.403, 0.7675], ["O", 0.6447, 0.9012, 0.633], ["O", 0.7617, 0.5022, 0.6661], ["O", 0.5981, 0.5674, 0.5433], ["O", 0.7526, 0.7634, 0.492], ["O", 0.8612, 0.1374, 0.8774], ["O", 0.043, 0.4463, 0.9398], ["Si", 0.1183, 0.9855, 0.8218], ["O", 0.5383, 0.7464, 0.7581], ["O", 0.8888, 0.2217, 0.5815], ["O", 0.1218, 0.9448, 0.585], ["O", 0.062, 0.0575, 0.8576], ["O", 0.3851, 0.8401, 0.7121], ["O", 0.2209, 0.3062, 0.9316], ["O", 0.6435, 0.3663, 0.572], ["Si", 0.565, 0.7832, 0.8596], ["O", 0.5488, 0.4451, 0.8412], ["O", 0.3052, 0.1241, 0.5892], ["O", 0.633, 0.0798, 0.6792], ["O", 0.4006, 0.8427, 0.985], ["Si", 0.9562, 0.5485, 0.9287], ["O", 0.1038, 0.1259, 0.4472], ["O", 0.1397, 0.8605, 0.8423], ["O", 0.0073, 0.1592, 0.5185], ["O", 0.1422, 0.4828, 0.668], ["O", 0.2919, 0.8322, 0.5375], ["O", 0.1804, 0.8973, 0.7279], ["Si", 0.1992, 0.1823, 0.611], ["O", 0.1278, 0.6005, 0.4546], ["Si", 0.7262, 0.4402, 0.915], ["Si", 0.7155, 0.3734, 0.6713], ["O", 0.9595, 0.5926, 0.884], ["O", 0.7884, 0.4638, 0.517], ["Si", 0.1896, 0.5786, 0.6984], ["Si", 0.8306, 0.1809, 0.6214], ["O", 0.399, 0.4504, 0.5323], ["O", 0.2874, 0.5147, 0.9322], ["O", 0.8001, 0.2869, 0.6498], ["O", 0.4057, 0.3513, 0.7525], ["O", 0.5039, 0.1183, 0.5449], ["O", 0.6736, 0.6031, 0.8022], ["Si", 0.3683, 0.0322, 0.8052], ["Si", 0.9195, 0.7738, 0.6414], ["O", 0.487, 0.2816, 0.4928], ["O", 0.2333, 0.0451, 0.8076], ["O", 0.0446, 0.8214, 0.6459], ["O", 0.3891, 0.3105, 0.8266], ["Si", 0.5777, 0.0569, 0.9377], ["O", 0.2179, 0.7054, 0.6871], ["O", 0.0554, 0.582, 0.8095], ["O", 0.3499, 0.5272, 0.8589], ["Si", 0.9985, 0.2475, 0.5542], ["O", 0.563, 0.6487, 0.8665], ["Si", 0.5249, 0.1503, 0.4989], ["Si", 0.9512, 0.7986, 0.9418], ["Si", 0.0611, 0.0685, 0.4891], ["O", 0.9349, 0.4183, 0.8398], ["O", 0.2479, 0.8952, 0.6521], ["O", 0.7978, 0.3171, 0.7865], ["Si", 0.2726, 0.7123, 0.5599], ["O", 0.4483, 0.06, 0.475], ["Si", 0.6971, 0.2751, 0.7575], ["Si", 0.2571, 0.8362, 0.6938], ["O", 0.6112, 0.5947, 0.4544], ["O", 0.5931, 0.3618, 0.6507], ["O", 0.5562, 0.1447, 0.9725], ["O", 0.6597, 0.8113, 0.5625], ["O", 0.631, 0.8369, 0.8961], ["O", 0.2345, 0.2948, 0.6372], ["Si", 0.7097, 0.8086, 0.6068], ["O", 0.1524, 0.6864, 0.0034], ["O", 0.0365, 0.2356, 0.9655], ["O", 0.4982, 0.0572, 0.6181], ["Si", 0.7885, 0.5844, 0.6294], ["O", 0.0942, 0.584, 0.7336], ["Si", 0.9845, 0.17, 0.8601], ["Si", 0.3363, 0.3785, 0.9353], ["O", 0.702, 0.1411, 0.749], ["Si", 0.157, 0.3445, 0.6721], ["Si", 0.4525, 0.2703, 0.7862], ["O", 0.4377, 0.8287, 0.8668], ["Si", 0.4711, 0.8647, 0.7472], ["O", 0.9854, 0.3766, 0.5385], ["O", 0.0416, 0.982, 0.7837], ["O", 0.4621, 0.9982, 0.9225], ["O", 0.6569, 0.1461, 0.4843], ["O", 0.1409, 0.4867, 0.8717], ["O", 0.8224, 0.8101, 0.9262], ["Si", 0.5459, 0.3695, 0.6065], ["O", 0.46, 0.2684, 0.6], ["O", 0.8447, 0.8362, 0.6073], ["Si", 0.1676, 0.8261, 0.8869], ["O", 0.2135, 0.6947, 0.891], ["O", 0.9653, 0.9837, 0.4718], ["O", 0.04, 0.2705, 0.6768], ["O", 0.7181, 0.1085, 0.6106], ["O", 0.1988, 0.6246, 0.5323], ["Si", 0.466, 0.5419, 0.5585], ["Si", 0.7757, 0.1711, 0.9125], ["O", 0.7799, 0.9575, 0.7225], ["Si", 0.0215, 0.5199, 0.8496], ["O", 0.758, 0.3084, 0.9117], ["O", 0.2096, 0.7364, 0.6005], ["O", 0.5866, 0.2908, 0.7851], ["O", 0.3069, 0.5268, 0.7172], ["O", 0.404, 0.9126, 0.7858], ["Si", 0.0897, 0.5047, 0.7712], ["Si", 0.6236, 0.0365, 0.6343], ["O", 0.5317, 0.8365, 0.4996], ["O", 0.9733, 0.6646, 0.9534], ["O", 0.4034, 0.0386, 0.8515], ["O", 0.2123, 0.4442, 0.7792], ["O", 0.7658, 0.7585, 0.7563], ["Si", 0.4408, 0.1399, 0.586], ["O", 0.0314, 0.0598, 0.7111], ["O", 0.3934, 0.4551, 0.4556], ["Si", 0.0836, 0.3131, 0.9305], ["O", 0.2652, 0.914, 0.9026], ["Si", 0.1031, 0.6484, 0.4993], ["Si", 0.2216, 0.877, 0.5006], ["O", 0.2648, 0.3039, 0.4893], ["O", 0.4222, 0.3573, 0.8998], ["O", 0.9417, 0.4268, 0.4638]]}, "structure_after_r2scan_melt": {"lattice_angstrom": [[11.782, 0.0, 0.0], [0.0, 11.782, 0.0], [0.0, 0.0, 34.233]], "sites_fractional": [["Ga", 0.0006, 0.0119, 0.4164], ["In", 0.225, 0.2336, 0.4356], ["Ga", 0.0274, 0.5224, 0.4223], ["In", 0.2497, 0.7566, 0.4279], ["Ga", 0.4944, 0.9232, 0.4431], ["In", 0.7374, 0.2519, 0.4382], ["Ga", 0.5299, 0.5174, 0.4198], ["In", 0.6787, 0.6815, 0.4229], ["As", 0.1254, 0.3711, 0.385], ["As", 0.3744, 0.1326, 0.3894], ["As", 0.1122, 0.8679, 0.383], ["As", 0.3815, 0.6264, 0.3852], ["As", 0.6089, 0.3587, 0.386], ["As", 0.8738, 0.1456, 0.3871], ["As", 0.6147, 0.8635, 0.3867], ["As", 0.884, 0.6325, 0.3902], ["Ga", 0.0033, 0.2522, 0.3428], ["In", 0.2503, 0.9959, 0.3441], ["Ga", 0.9934, 0.7477, 0.3429], ["In", 0.2518, 0.5018, 0.3427], ["Ga", 0.4921, 0.2454, 0.342], ["In", 0.7492, 0.9993, 0.3465], ["Ga", 0.5013, 0.7512, 0.342], ["In", 0.7525, 0.4928, 0.3461], ["As", 0.1151, 0.125, 0.3011], ["As", 0.385, 0.375, 0.3011], ["As", 0.1151, 0.625, 0.3011], ["As", 0.385, 0.875, 0.3011], ["As", 0.6151, 0.125, 0.3011], ["As", 0.885, 0.375, 0.3011], ["As", 0.6151, 0.625, 0.3011], ["As", 0.885, 0.875, 0.3011], ["Ga", 0.0, 0.0, 0.2581], ["In", 0.25, 0.25, 0.2581], ["Ga", 0.0, 0.5, 0.2581], ["In", 0.25, 0.75, 0.2581], ["Ga", 0.5, 0.0, 0.2581], ["In", 0.75, 0.25, 0.2581], ["Ga", 0.5, 0.5, 0.2581], ["In", 0.75, 0.75, 0.2581], ["As", 0.1151, 0.375, 0.2151], ["As", 0.385, 0.125, 0.2151], ["As", 0.1151, 0.875, 0.2151], ["As", 0.385, 0.625, 0.2151], ["As", 0.6151, 0.375, 0.2151], ["As", 0.885, 0.125, 0.2151], ["As", 0.6151, 0.875, 0.2151], ["As", 0.885, 0.625, 0.2151], ["Ga", 0.0, 0.25, 0.1721], ["In", 0.25, 0.0, 0.1721], ["Ga", 0.0, 0.75, 0.1721], ["In", 0.25, 0.5, 0.1721], ["Ga", 0.5, 0.25, 0.1721], ["In", 0.75, 0.0, 0.1721], ["Ga", 0.5, 0.75, 0.1721], ["In", 0.75, 0.5, 0.1721], ["As", 0.1151, 0.125, 0.1291], ["As", 0.385, 0.375, 0.1291], ["As", 0.1151, 0.625, 0.1291], ["As", 0.385, 0.875, 0.1291], ["As", 0.6151, 0.125, 0.1291], ["As", 0.885, 0.375, 0.1291], ["As", 0.6151, 0.625, 0.1291], ["As", 0.885, 0.875, 0.1291], ["Ga", 0.9907, 0.0106, 0.0897], ["In", 0.2446, 0.2582, 0.0878], ["Ga", 0.9913, 0.5022, 0.0893], ["In", 0.2491, 0.7519, 0.0862], ["Ga", 0.4977, 0.0035, 0.0872], ["In", 0.7396, 0.2585, 0.0832], ["Ga", 0.4978, 0.4989, 0.0844], ["In", 0.746, 0.7547, 0.0859], ["As", 0.1187, 0.3973, 0.0456], ["As", 0.3614, 0.1121, 0.0482], ["As", 0.1014, 0.8796, 0.05], ["As", 0.3906, 0.6359, 0.0423], ["As", 0.5889, 0.3659, 0.0385], ["As", 0.8777, 0.1188, 0.0415], ["As", 0.629, 0.8975, 0.0438], ["As", 0.8658, 0.6078, 0.0465], ["Ga", 0.012, 0.2493, 0.0158], ["In", 0.2438, 0.9717, 0.0039], ["Ga", 0.9997, 0.7318, 0.0159], ["In", 0.2253, 0.5527, 0.0012], ["Ga", 0.4542, 0.2279, 0.9989], ["In", 0.7773, 0.9702, 0.991], ["Ga", 0.5097, 0.773, 0.0042], ["In", 0.6851, 0.535, 0.9995], ["O", 0.0018, 0.8695, 0.9225], ["Si", 0.3822, 0.4209, 0.4963], ["O", 0.6045, 0.6772, 0.9805], ["Si", 0.631, 0.0654, 0.5076], ["O", 0.8552, 0.484, 0.5219], ["O", 0.5856, 0.5288, 0.6988], ["Si", 0.7638, 0.5043, 0.8041], ["O", 0.8901, 0.8177, 0.9849], ["O", 0.0703, 0.5422, 0.5182], ["O", 0.1244, 0.8992, 0.7736], ["Si", 0.7262, 0.4779, 0.5046], ["Si", 0.9798, 0.4431, 0.5072], ["O", 0.8776, 0.4899, 0.8945], ["O", 0.6389, 0.7904, 0.8007], ["O", 0.6582, 0.5405, 0.9089], ["O", 0.6256, 0.9876, 0.6878], ["O", 0.8433, 0.8446, 0.672], ["Si", 0.5019, 0.9856, 0.711], ["O", 0.4626, 0.6731, 0.5349], ["O", 0.5419, 0.9318, 0.7532], ["Si", 0.4145, 0.4266, 0.8617], ["Si", 0.6358, 0.8309, 0.7555], ["O", 0.9256, 0.2808, 0.7592], ["Si", 0.616, 0.588, 0.8674], ["Si", 0.926, 0.1752, 0.6653], ["O", 0.6186, 0.2168, 0.8439], ["O", 0.3396, 0.6005, 0.5851], ["Si", 0.4038, 0.9769, 0.864], ["O", 0.0649, 0.1736, 0.5839], ["O", 0.0117, 0.2714, 0.8932], ["Si", 0.1655, 0.8418, 0.617], ["O", 0.8306, 0.7202, 0.6128], ["O", 0.7647, 0.9979, 0.9322], ["O", 0.3371, 0.8836, 0.4595], ["Si", 0.8671, 0.8278, 0.7174], ["Si", 0.2304, 0.5767, 0.8921], ["O", 0.6483, 0.823, 0.5864], ["O", 0.8556, 0.2135, 0.6273], ["O", 0.872, 0.9226, 0.8642], ["O", 0.7812, 0.4398, 0.9616], ["Si", 0.0318, 0.9863, 0.7569], ["O", 0.334, 0.065, 0.5012], ["Si", 0.7035, 0.1007, 0.6936], ["O", 0.3646, 0.3491, 0.9801], ["O", 0.7714, 0.3754, 0.8207], ["Si", 0.7686, 0.9102, 0.896], ["O", 0.974, 0.4864, 0.7276], ["O", 0.1579, 0.9377, 0.5057], ["O", 0.884, 0.5589, 0.7905], ["O", 0.6084, 0.0221, 0.6108], ["O", 0.6775, 0.6, 0.5819], ["O", 0.6459, 0.4224, 0.5383], ["O", 0.7134, 0.1394, 0.4808], ["O", 0.8429, 0.1848, 0.8536], ["O", 0.0955, 0.5586, 0.8885], ["Si", 0.9935, 0.1745, 0.7771], ["O", 0.625, 0.6988, 0.6503], ["O", 0.8611, 0.239, 0.5549], ["O", 0.1753, 0.9802, 0.6089], ["O", 0.0414, 0.212, 0.8198], ["O", 0.5986, 0.7295, 0.7263], ["O", 0.215, 0.3128, 0.9235], ["O", 0.4036, 0.4307, 0.5411], ["Si", 0.5872, 0.826, 0.8429], ["O", 0.5178, 0.5076, 0.8509], ["O", 0.2416, 0.183, 0.6292], ["O", 0.6475, 0.1854, 0.662], ["O", 0.4231, 0.8917, 0.9804], ["Si", 0.989, 0.5318, 0.9171], ["O", 0.1156, 0.0996, 0.4514], ["O", 0.0354, 0.0583, 0.8762], ["O", 0.0029, 0.1047, 0.5175], ["O", 0.4934, 0.1833, 0.7834], ["O", 0.3499, 0.852, 0.5374], ["O", 0.4031, 0.9067, 0.6933], ["Si", 0.1317, 0.1073, 0.6181], ["O", 0.1389, 0.6195, 0.4497], ["Si", 0.7617, 0.4503, 0.9159], ["Si", 0.6507, 0.4673, 0.5836], ["O", 0.8916, 0.6967, 0.7286], ["O", 0.7245, 0.4106, 0.4648], ["Si", 0.1726, 0.7696, 0.7686], ["Si", 0.787, 0.272, 0.5933], ["O", 0.5292, 0.7388, 0.4613], ["O", 0.4247, 0.3768, 0.9061], ["O", 0.7585, 0.4035, 0.6032], ["O", 0.462, 0.1173, 0.7141], ["O", 0.3344, 0.2082, 0.5592], ["O", 0.722, 0.5864, 0.8386], ["Si", 0.4883, 0.2075, 0.8285], ["Si", 0.8911, 0.837, 0.6275], ["O", 0.3806, 0.2812, 0.4864], ["O", 0.0872, 0.1142, 0.7466], ["O", 0.028, 0.8279, 0.6236], ["O", 0.4138, 0.3214, 0.833], ["Si", 0.4204, 0.0098, 0.9518], ["O", 0.258, 0.7654, 0.731], ["O", 0.082, 0.8398, 0.8543], ["O", 0.2953, 0.4981, 0.8608], ["Si", 0.9927, 0.2123, 0.5466], ["O", 0.5663, 0.714, 0.8692], ["Si", 0.3988, 0.1732, 0.5198], ["Si", 0.9116, 0.7774, 0.9393], ["Si", 0.0619, 0.0197, 0.4872], ["O", 0.6695, 0.5019, 0.7688], ["O", 0.2356, 0.8056, 0.6566], ["O", 0.7714, 0.3905, 0.7145], ["Si", 0.3228, 0.7139, 0.5534], ["O", 0.4739, 0.0712, 0.4221], ["Si", 0.6472, 0.4388, 0.7277], ["Si", 0.3293, 0.7897, 0.691], ["O", 0.6678, 0.607, 0.4975], ["O", 0.5247, 0.4594, 0.6026], ["O", 0.5015, 0.1138, 0.9656], ["O", 0.7038, 0.0057, 0.5425], ["O", 0.6603, 0.912, 0.8684], ["O", 0.0379, 0.1039, 0.6544], ["Si", 0.7005, 0.9505, 0.5853], ["O", 0.1278, 0.6891, 0.9899], ["O", 0.0525, 0.2182, 0.9674], ["O", 0.4611, 0.1981, 0.6216], ["Si", 0.693, 0.711, 0.6086], ["O", 0.2423, 0.7528, 0.8095], ["Si", 0.9798, 0.1788, 0.8609], ["Si", 0.3218, 0.3855, 0.9373], ["O", 0.67, 0.1498, 0.7368], ["Si", 0.9058, 0.3658, 0.7221], ["Si", 0.5429, 0.2023, 0.7409], ["O", 0.4687, 0.8889, 0.8355], ["Si", 0.5543, 0.6602, 0.6888], ["O", 0.0358, 0.3293, 0.5267], ["O", 0.9331, 0.0468, 0.7853], ["O", 0.4527, 0.9683, 0.9081], ["O", 0.5294, 0.15, 0.5258], ["O", 0.0368, 0.4318, 0.9457], ["O", 0.7928, 0.7841, 0.9153], ["Si", 0.3965, 0.4778, 0.5859], ["O", 0.3248, 0.3816, 0.6096], ["O", 0.8308, 0.9426, 0.6032], ["Si", 0.0018, 0.9252, 0.878], ["O", 0.2737, 0.5248, 0.936], ["O", 0.9664, 0.9504, 0.4639], ["O", 0.9587, 0.2932, 0.6868], ["O", 0.6612, 0.2217, 0.5865], ["O", 0.2573, 0.6644, 0.5128], ["Si", 0.5337, 0.6477, 0.4968], ["Si", 0.7407, 0.2769, 0.8525], ["O", 0.975, 0.9099, 0.7229], ["Si", 0.2153, 0.8072, 0.8526], ["O", 0.7282, 0.3313, 0.8956], ["O", 0.2152, 0.7634, 0.5824], ["O", 0.5524, 0.3355, 0.7309], ["O", 0.0776, 0.667, 0.7657], ["O", 0.4175, 0.6846, 0.6838], ["Si", 0.9602, 0.6024, 0.7534], ["Si", 0.5892, 0.1564, 0.6199], ["O", 0.5663, 0.9637, 0.4867], ["O", 0.955, 0.6485, 0.94], ["O", 0.4157, 0.1071, 0.8491], ["O", 0.2532, 0.7103, 0.8845], ["O", 0.7609, 0.8707, 0.7434], ["Si", 0.3412, 0.246, 0.6058], ["O", 0.8395, 0.0944, 0.6901], ["O", 0.4741, 0.5099, 0.4752], ["Si", 0.0789, 0.3044, 0.9323], ["O", 0.2775, 0.9273, 0.862], ["Si", 0.1797, 0.5703, 0.4927], ["Si", 0.2977, 0.93, 0.5039], ["O", 0.2547, 0.4555, 0.4818], ["O", 0.2874, 0.0468, 0.9534], ["O", 0.9823, 0.4244, 0.4607]]}, "structure_after_r2scan": {"lattice_angstrom": [[11.782, 0.0, 0.0], [0.0, 11.782, 0.0], [0.0, 0.0, 34.233]], "sites_fractional": [["Ga", 0.0011, 0.0066, 0.4155], ["In", 0.2309, 0.2249, 0.4324], ["Ga", 0.028, 0.5161, 0.4222], ["In", 0.247, 0.7535, 0.4273], ["Ga", 0.4993, 0.904, 0.445], ["In", 0.7344, 0.2489, 0.4382], ["Ga", 0.5361, 0.5166, 0.4165], ["In", 0.6843, 0.6769, 0.4227], ["As", 0.1251, 0.3683, 0.3854], ["As", 0.3839, 0.1241, 0.3894], ["As", 0.1129, 0.8672, 0.3817], ["As", 0.3828, 0.6288, 0.3851], ["As", 0.6131, 0.3516, 0.3843], ["As", 0.8759, 0.1428, 0.3873], ["As", 0.6206, 0.8607, 0.3871], ["As", 0.8865, 0.6296, 0.3894], ["Ga", 0.9991, 0.251, 0.3429], ["In", 0.2509, 0.9984, 0.3435], ["Ga", 0.9931, 0.7441, 0.342], ["In", 0.2528, 0.5007, 0.343], ["Ga", 0.494, 0.2442, 0.342], ["In", 0.7479, 0.0003, 0.3462], ["Ga", 0.5011, 0.7522, 0.3429], ["In", 0.7513, 0.4952, 0.3459], ["As", 0.1151, 0.125, 0.3011], ["As", 0.385, 0.375, 0.3011], ["As", 0.1151, 0.625, 0.3011], ["As", 0.385, 0.875, 0.3011], ["As", 0.6151, 0.125, 0.3011], ["As", 0.885, 0.375, 0.3011], ["As", 0.6151, 0.625, 0.3011], ["As", 0.885, 0.875, 0.3011], ["Ga", 0.0, 0.0, 0.2581], ["In", 0.25, 0.25, 0.2581], ["Ga", 0.0, 0.5, 0.2581], ["In", 0.25, 0.75, 0.2581], ["Ga", 0.5, 0.0, 0.2581], ["In", 0.75, 0.25, 0.2581], ["Ga", 0.5, 0.5, 0.2581], ["In", 0.75, 0.75, 0.2581], ["As", 0.1151, 0.375, 0.2151], ["As", 0.385, 0.125, 0.2151], ["As", 0.1151, 0.875, 0.2151], ["As", 0.385, 0.625, 0.2151], ["As", 0.6151, 0.375, 0.2151], ["As", 0.885, 0.125, 0.2151], ["As", 0.6151, 0.875, 0.2151], ["As", 0.885, 0.625, 0.2151], ["Ga", 0.0, 0.25, 0.1721], ["In", 0.25, 0.0, 0.1721], ["Ga", 0.0, 0.75, 0.1721], ["In", 0.25, 0.5, 0.1721], ["Ga", 0.5, 0.25, 0.1721], ["In", 0.75, 0.0, 0.1721], ["Ga", 0.5, 0.75, 0.1721], ["In", 0.75, 0.5, 0.1721], ["As", 0.1151, 0.125, 0.1291], ["As", 0.385, 0.375, 0.1291], ["As", 0.1151, 0.625, 0.1291], ["As", 0.385, 0.875, 0.1291], ["As", 0.6151, 0.125, 0.1291], ["As", 0.885, 0.375, 0.1291], ["As", 0.6151, 0.625, 0.1291], ["As", 0.885, 0.875, 0.1291], ["Ga", 0.9933, 0.0092, 0.0884], ["In", 0.2456, 0.2559, 0.0876], ["Ga", 0.9941, 0.5019, 0.0883], ["In", 0.2528, 0.7486, 0.0871], ["Ga", 0.5002, 0.0054, 0.0869], ["In", 0.7407, 0.2579, 0.0833], ["Ga", 0.4979, 0.4973, 0.0843], ["In", 0.7502, 0.7515, 0.0866], ["As", 0.1205, 0.3939, 0.0444], ["As", 0.3666, 0.1155, 0.048], ["As", 0.1075, 0.8794, 0.0503], ["As", 0.3926, 0.6363, 0.0423], ["As", 0.598, 0.3701, 0.0378], ["As", 0.8757, 0.1184, 0.0408], ["As", 0.6322, 0.8949, 0.0446], ["As", 0.8683, 0.6082, 0.0457], ["Ga", 0.0073, 0.2511, 0.0135], ["In", 0.2512, 0.9683, 0.0041], ["Ga", 0.0053, 0.7318, 0.0162], ["In", 0.2292, 0.5487, 0.0011], ["Ga", 0.4631, 0.2327, 1.0], ["In", 0.7814, 0.9656, 0.9909], ["Ga", 0.515, 0.7738, 0.0039], ["In", 0.6949, 0.54, 0.9987], ["O", 0.0136, 0.8747, 0.9226], ["Si", 0.3818, 0.4237, 0.4965], ["O", 0.609, 0.6776, 0.9794], ["Si", 0.6376, 0.0583, 0.5057], ["O", 0.8534, 0.4874, 0.521], ["O", 0.594, 0.5261, 0.6979], ["Si", 0.7743, 0.5031, 0.8035], ["O", 0.9, 0.8183, 0.984], ["O", 0.068, 0.5457, 0.519], ["O", 0.1344, 0.8971, 0.7733], ["Si", 0.7248, 0.4771, 0.5036], ["Si", 0.9788, 0.4453, 0.5077], ["O", 0.8897, 0.4923, 0.8943], ["O", 0.6476, 0.7883, 0.8007], ["O", 0.6723, 0.5431, 0.9087], ["O", 0.6339, 0.9838, 0.6881], ["O", 0.8496, 0.8461, 0.6707], ["Si", 0.5111, 0.9826, 0.7114], ["O", 0.4626, 0.6738, 0.5327], ["O", 0.5482, 0.9263, 0.7529], ["Si", 0.4251, 0.4266, 0.8617], ["Si", 0.6449, 0.8282, 0.7556], ["O", 0.9323, 0.2781, 0.7583], ["Si", 0.6273, 0.5888, 0.8671], ["Si", 0.9308, 0.1773, 0.6634], ["O", 0.6307, 0.2187, 0.8448], ["O", 0.3464, 0.6056, 0.5853], ["Si", 0.4138, 0.9752, 0.865], ["O", 0.0674, 0.1702, 0.5811], ["O", 0.0284, 0.2804, 0.8909], ["Si", 0.171, 0.8428, 0.6169], ["O", 0.8365, 0.7196, 0.6118], ["O", 0.7687, 0.9972, 0.9328], ["O", 0.3369, 0.8819, 0.4591], ["Si", 0.8744, 0.827, 0.716], ["Si", 0.2403, 0.5788, 0.8915], ["O", 0.6544, 0.8228, 0.5856], ["O", 0.8611, 0.2153, 0.6255], ["O", 0.8813, 0.9331, 0.8654], ["O", 0.7918, 0.4419, 0.9623], ["Si", 0.041, 0.9839, 0.7561], ["O", 0.3425, 0.0677, 0.5], ["Si", 0.7091, 0.0998, 0.6935], ["O", 0.3747, 0.3545, 0.9804], ["O", 0.7839, 0.3753, 0.8215], ["Si", 0.7773, 0.9126, 0.8958], ["O", 0.9849, 0.4834, 0.7264], ["O", 0.1642, 0.9452, 0.5064], ["O", 0.8934, 0.5576, 0.7883], ["O", 0.6164, 0.0237, 0.6106], ["O", 0.6814, 0.6045, 0.5793], ["O", 0.646, 0.4241, 0.5379], ["O", 0.7214, 0.123, 0.4764], ["O", 0.8563, 0.1858, 0.8544], ["O", 0.1057, 0.5578, 0.887], ["Si", 0.0026, 0.1727, 0.7764], ["O", 0.6327, 0.6927, 0.6488], ["O", 0.858, 0.2407, 0.5535], ["O", 0.1782, 0.9799, 0.6082], ["O", 0.0516, 0.2142, 0.8183], ["O", 0.6108, 0.7282, 0.7257], ["O", 0.2242, 0.3122, 0.9247], ["O", 0.4076, 0.4358, 0.5413], ["Si", 0.5948, 0.8248, 0.8423], ["O", 0.5323, 0.5025, 0.8506], ["O", 0.242, 0.185, 0.6263], ["O", 0.6529, 0.187, 0.662], ["O", 0.4259, 0.8943, 0.9821], ["Si", 0.001, 0.5355, 0.9167], ["O", 0.1187, 0.0941, 0.4482], ["O", 0.0477, 0.0644, 0.8765], ["O", 0.0032, 0.1122, 0.5137], ["O", 0.5065, 0.1763, 0.7847], ["O", 0.3552, 0.8549, 0.5362], ["O", 0.4108, 0.9085, 0.6923], ["Si", 0.133, 0.107, 0.6167], ["O", 0.137, 0.6182, 0.4497], ["Si", 0.7734, 0.4508, 0.9164], ["Si", 0.6538, 0.4722, 0.5824], ["O", 0.8986, 0.6938, 0.7254], ["O", 0.7211, 0.4055, 0.4644], ["Si", 0.1824, 0.7675, 0.7681], ["Si", 0.7875, 0.2747, 0.5923], ["O", 0.5241, 0.7352, 0.4595], ["O", 0.4348, 0.3799, 0.9065], ["O", 0.7618, 0.4074, 0.6024], ["O", 0.4743, 0.1159, 0.7154], ["O", 0.3468, 0.2108, 0.5578], ["O", 0.7318, 0.5885, 0.837], ["Si", 0.5006, 0.2042, 0.8301], ["Si", 0.8969, 0.8354, 0.6265], ["O", 0.3865, 0.2858, 0.4858], ["O", 0.0938, 0.1116, 0.7456], ["O", 0.0332, 0.8242, 0.6232], ["O", 0.4243, 0.3187, 0.8336], ["Si", 0.4257, 0.0084, 0.9518], ["O", 0.2709, 0.7646, 0.7317], ["O", 0.0891, 0.8443, 0.8537], ["O", 0.3097, 0.5028, 0.8602], ["Si", 0.9906, 0.2123, 0.5452], ["O", 0.5735, 0.7135, 0.8689], ["Si", 0.4088, 0.1764, 0.5177], ["Si", 0.9233, 0.7805, 0.9386], ["Si", 0.0654, 0.0214, 0.4864], ["O", 0.6795, 0.4989, 0.769], ["O", 0.2411, 0.8092, 0.6569], ["O", 0.7798, 0.3908, 0.7139], ["Si", 0.3279, 0.7174, 0.5523], ["O", 0.4788, 0.0525, 0.4186], ["Si", 0.6545, 0.4371, 0.7275], ["Si", 0.3368, 0.7909, 0.6905], ["O", 0.6652, 0.6044, 0.4953], ["O", 0.5308, 0.4647, 0.6033], ["O", 0.5031, 0.1158, 0.9663], ["O", 0.7112, 0.0086, 0.5423], ["O", 0.6698, 0.9115, 0.8676], ["O", 0.0429, 0.1056, 0.6526], ["Si", 0.7059, 0.9503, 0.5847], ["O", 0.1319, 0.6845, 0.9914], ["O", 0.0529, 0.2186, 0.9651], ["O", 0.4625, 0.1921, 0.6222], ["Si", 0.6995, 0.7101, 0.6078], ["O", 0.2459, 0.7497, 0.8101], ["Si", 0.994, 0.1828, 0.8601], ["Si", 0.3327, 0.3864, 0.9374], ["O", 0.6834, 0.1501, 0.7368], ["Si", 0.9144, 0.3647, 0.7214], ["Si", 0.5548, 0.1997, 0.7422], ["O", 0.4781, 0.8909, 0.8352], ["Si", 0.5648, 0.6585, 0.6882], ["O", 0.0336, 0.333, 0.528], ["O", 0.9448, 0.0451, 0.7847], ["O", 0.4626, 0.9639, 0.909], ["O", 0.541, 0.1509, 0.5214], ["O", 0.048, 0.4361, 0.9461], ["O", 0.806, 0.7861, 0.9141], ["Si", 0.4021, 0.481, 0.5861], ["O", 0.3326, 0.3807, 0.6088], ["O", 0.8363, 0.9409, 0.6024], ["Si", 0.0121, 0.9318, 0.8787], ["O", 0.2847, 0.5243, 0.9354], ["O", 0.9741, 0.9441, 0.4637], ["O", 0.9652, 0.2943, 0.685], ["O", 0.6606, 0.2255, 0.5874], ["O", 0.2532, 0.6713, 0.5131], ["Si", 0.529, 0.6432, 0.4942], ["Si", 0.7528, 0.2772, 0.8534], ["O", 0.9833, 0.9071, 0.7231], ["Si", 0.2224, 0.809, 0.8524], ["O", 0.7392, 0.3317, 0.8965], ["O", 0.2231, 0.7695, 0.582], ["O", 0.5632, 0.3337, 0.7321], ["O", 0.0862, 0.6671, 0.7631], ["O", 0.4293, 0.6885, 0.6829], ["Si", 0.9685, 0.6014, 0.7511], ["Si", 0.5934, 0.1556, 0.6205], ["O", 0.5711, 0.9521, 0.4877], ["O", 0.9673, 0.6513, 0.9391], ["O", 0.4306, 0.1058, 0.8522], ["O", 0.2602, 0.7134, 0.8853], ["O", 0.7714, 0.8694, 0.7436], ["Si", 0.3468, 0.244, 0.6042], ["O", 0.8455, 0.0959, 0.6885], ["O", 0.4713, 0.5132, 0.4739], ["Si", 0.0882, 0.3081, 0.9318], ["O", 0.2848, 0.9282, 0.862], ["Si", 0.1778, 0.575, 0.4935], ["Si", 0.3023, 0.9342, 0.5031], ["O", 0.2541, 0.4605, 0.4843], ["O", 0.2913, 0.0407, 0.9526], ["O", 0.9791, 0.4253, 0.4613]]}, "definitions": "The barrier for holes is the channel's valence edge less the insulator's, and that for electrons is the insulator's conduction edge less the channel's. By our own rule, the glass's valence edge passes over one filled level for every 20 anions, which in oxides usually puts it 0.2 to 0.7 eV under the highest, and with nitrogen can put it further. Its conduction edge passes over up to as many empty levels that are spread over fewer than ten atoms.", "run_times": ["r²SCAN and HSE06 on the channel's crystal in our DFT code (8 atoms): 279 s on 16 vCPUs (AMD EPYC).", "melt, quench and vibrations of the glass with PET-MAD, 6 runs (117 atoms): 2,438 to 2,602 s each on 4 vCPUs (AMD EPYC).", "r²SCAN relaxation of the glass in our DFT code, 6 runs (117 atoms): 114 to 294 s each on 16 vCPUs (AMD EPYC, Intel Xeon).", "levels of the glass in our DFT code, once with HSE06 and twice with dielectric-dependent PBE0, 6 runs (117 atoms): 205 to 374 s each on 16 vCPUs (AMD EPYC, Intel Xeon).", "melt and quench of the insulator on the channel with PET-MAD, 4 runs (259 atoms): 742 to 1,408 s each on 16 vCPUs (AMD EPYC, Intel Xeon).", "r²SCAN dynamics of the stack in our DFT code, 156 runs (259 atoms): 1,006 to 3,681 s each on 16 vCPUs (AMD EPYC, Intel Xeon).", "r²SCAN relaxation of the stack in our DFT code, 8 runs (259 atoms): 210 to 949 s each on 16 vCPUs (AMD EPYC, Intel Xeon)."]}